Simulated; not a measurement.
{"formula": "Ag2RuF6", "space_group": "P4_2/mnm", "property": "orbital make-up of the electronic states", "method": {"name": "r²SCAN, with Löwdin's projections of the states", "program": "our DFT code", "known_error": "In our tests on 61 crystals, our DFT code and VASP agreed within 0.05 eV on a centre and 1 point on a share nine times in ten, but another choice of orbitals often changes a share by 10 to 60% of itself, and typically moves a centre by 0.1 eV, or by 0.3 for an early metal's d and 0.7 for a metal's p."}, "notes": ["Our DFT code projects the states on free atoms' orbitals, made orthogonal by Löwdin's method, and our own script averages over energy, so counts and shares are approximate.", "A shell's centre is the mean energy of the middle 80% of its filled states, over all its element's atoms, and its marks are the means around their 10% and 90% points. Its count includes its share of the bonds, so a formally empty shell has one too.", "What a shell has below the lowest energy that is counted, as in the 2s bands of N, O and F, is left out, so its count can be short.", "Energies are from the valence-band top, and states are counted down to −12 eV. A shell may have gaps between its marks, so its centre is a mean and needn't be a level. Weight in a distant band can pull a mark far out, and the centre too.", "The shares of the highest filled and the lowest empty state are means over any states that are degenerate with them. Those within 0.3 eV can differ, since a flatter band nearby can outweigh that state.", "The rest of the states lies in shells that aren't named, such as most elements' outer s, or in no orbital, as between the atoms. Most metals' empty p shells aren't projected on, so their neighbours' counts and shares take in part of that weight.", "The remaining notes are on the crystal's structure and ground state.", "r²SCAN can choose the wrong magnetic order, or give one to a crystal that really has none."], "caution": "The crystal's structure or ground state is in some doubt; see the notes after the results.", "structure": {"cell": {"a": 5.153, "c": 10.57}, "sites": [["Ag", "4e", 0, 0, 0.3356], ["Ru", "2a", 0, 0, 0], ["F", "4f", 0.2596, 0.2596, 0], ["F", "8j", 0.3202, 0.3202, 0.3627]], "relaxed_in": "r²SCAN", "starting_structure": "a calculated one from the Open Quantum Materials Database"}, "values": {"filled_shells": {"Ag 4d": {"electrons_per_atom": 9.9, "centre_eV": -1.62, "lower_mark_eV": -3.0, "upper_mark_eV": -1.1}, "Ru 4d": {"electrons_per_atom": 5.6, "centre_eV": -4.0, "lower_mark_eV": -7.5, "upper_mark_eV": -0.4}, "F 2p": {"electrons_per_atom": 5.6, "centre_eV": -5.21, "lower_mark_eV": -7.0, "upper_mark_eV": -3.2}}, "shares_within_0.3_eV_of_the_valence_band_top_percent": {"Ru 4d": 60, "F 2p": 23, "Ag 4d": 13, "the rest": 4}, "shares_within_0.3_eV_of_the_conduction_band_bottom_percent": {"Ru 4d": 74, "F 2p": 22, "Ag 4d": 2, "the rest": 2}, "shares_of_the_highest_filled_state_percent": {"Ru 4d": 57, "F 2p": 25, "Ag 4d": 15, "the rest": 3}, "shares_of_the_lowest_empty_state_percent": {"Ru 4d": 73, "F 2p": 21, "Ag 4d": 2, "the rest": 4}, "other_spins_edge_below_the_valence_band_top_eV": 0.48, "other_spins_edge_above_the_conduction_band_bottom_eV": 1.37, "top_and_bottom_have_opposite_spins": false}, "ground_state": {"method": "r²SCAN", "program": "our DFT code", "energy_above_hull_meV_per_atom": 0, "magnetic_order": "ferromagnetic", "kind_of_order_is_decided_in_this_method": false}, "notes_on_the_results": {"notes": ["The remaining notes are on the crystal's structure and ground state.", "The magnetic order is undecided, since the lowest states are too close to rank with confidence.", "The gap depends on the order: in r²SCAN and on the same k-points, another state, with opposed spins and no net moment, has a gap that is 0.09 eV wider.", "Without a U, the gap in r²SCAN of a compound with moments on an open d shell can be several times too narrow.", "The ground state leaves out spin–orbit coupling, which is strong on Ru, and can change or remove the moments, and with them the order and any gap."]}, "run_times": {"this_property": ["Our DFT code, r²SCAN single point with density of states (18 atoms, 108 k-points, 726-point k-mesh for the density of states, spin-polarised): 36 s on 16 vCPUs (AMD EPYC)."]}}